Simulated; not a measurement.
{"formula": "Pb3Ti2O7", "space_group": "I4/mmm", "property": "electronic permittivity and Born charges", "method": {"name": "HSE06 perturbation theory, with the ions held, on the structure from r²SCAN", "program": "dft", "known_error": "In our tests of HSE06 on 19 crystals without moments, the electronic permittivity was typically 2% from the measured one, and at worst 35% too low."}, "notes": ["Those differ slightly, which adds to the error of any difference between the runs, and can by itself fail a check.", "The indices and the reflectance, at normal incidence, hold well below the gap and above the vibrations, and the polarisability is by Clausius and Mossotti's relation. A single permittivity is a mean over directions, and the single index and the reflectance follow from the mean electronic permittivity. The principal indices are listed lowest first, and the birefringence is their spread.", "Tensors have x along a and y in the plane of a and b, and a Born tensor is that of the atom at its site's listed position, with a row for each direction of the field. An element's sites are numbered in the structure's order.", "The values leave out spin–orbit coupling.", "The remaining notes are on the crystal's structure and ground state.", "The gap in r²SCAN is typically 20 to 30% too narrow, by our tests."], "caution": "Some of these results are doubtful; see the notes after them.", "values": {"electronic_permittivity": 6.71, "refractive_index": 2.59, "principal_refractive_indices": [2.56, 2.605, 2.605], "birefringence": 0.045, "reflectance_below_the_gap": 0.196, "electronic_polarisability_Å3_per_formula_unit": 25.0, "electronic_permittivity_tensor": [[6.79, 0, 0], [0, 6.79, 0], [0, 0, 6.55]], "born_charges_e": [{"site": "Pb1", "mean": 3.82, "tensor": [[3.92, 0, 0], [0, 3.92, 0], [0, 0, 3.64]]}, {"site": "Pb2", "mean": 3.78, "tensor": [[3.64, 0, 0], [0, 3.64, 0], [0, 0, 4.06]]}, {"site": "Ti", "mean": 6.41, "tensor": [[6.59, 0, 0], [0, 6.59, 0], [0, 0, 6.03]]}, {"site": "O1", "mean": -3.55, "tensor": [[-2.68, 0, 0], [0, -2.68, 0], [0, 0, -5.29]]}, {"site": "O2", "mean": -3.38, "tensor": [[-2.77, 0, 0], [0, -2.77, 0], [0, 0, -4.6]]}, {"site": "O3", "mean": -3.47, "tensor": [[-5.48, 0, 0], [0, -2.59, 0], [0, 0, -2.34]]}]}, "structure": {"cell": {"a": 3.923, "c": 20.747}, "sites": [["Pb", "2a", 0, 0, 0], ["Pb", "4e", 0, 0, 0.1857], ["Ti", "4e", 0, 0, 0.4034], ["O", "2b", 0, 0, 0.5], ["O", "4e", 0, 0, 0.3096], ["O", "8g", 0, 0.5, 0.0958]], "relaxed_in": "r²SCAN", "starting_structure": "a calculated one from the Alexandria database"}, "ground_state": {"method": "r²SCAN", "program": "dft", "energy_above_hull_meV_per_atom": 67, "magnetic_order": "none"}, "notes_on_the_results": {"notes": ["The field's k-mesh was a little too coarse. So HSE06's response is corrected by two thirds of the change that r²SCAN shows from that mesh to a converged one, since HSE06's electronic permittivity changed by about that share in our tests. Uncorrected, the mean electronic permittivity is 6.52.", "The structure's stability wasn't tested in HSE06. In r²SCAN a vibration at Γ is imaginary, at 138i cm⁻¹."]}, "run_times": {"this_property": ["HSE06 single point (12 atoms, 25 k-points): 9 s on 16 vCPUs (AMD EPYC).", "HSE06 DFPT permittivity and Born charges with their ground state (12 atoms, 25 k-points): 6.2 min on 16 vCPUs (AMD EPYC).", "r²SCAN DFPT permittivity and Born charges with their ground state (12 atoms, 25 k-points): 38 s on 4 vCPUs (AMD EPYC).", "r²SCAN DFPT permittivity and Born charges with their ground state (12 atoms, 100 k-points, further k-points of its own for the field's response): 50 s on 4 vCPUs (Intel Xeon Platinum 8375C).", "Together these used 1.8 vCPU-hours."]}}